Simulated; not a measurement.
{"formula": "Y8NiSe4S3", "space_group": "R-3m", "property": "relaxed structure and formation energy", "method": {"name": "r²SCAN", "program": "dft", "known_error": "On compounds other than oxides and halides in our tests, it missed measured formation enthalpies by 0.06 eV per atom and volumes by 1.6% on average. Its competing phases and elements may have used any of our builds. Put on one zero, their energies agreed within 0.13 meV per atom in nine of ten, but about one magnetic run in fifty ended in another state."}, "notes": ["A learned potential took the relaxation's first steps, and DFT finished it. No distortion of lower symmetry was looked for, except any that an order of spins or orbitals brings, so the crystal may be unstable against one.", "The hull is built from a list of measured and predicted phases of these elements, in the same method. Most of those were relaxed by a learned potential and then loosely by DFT, which in a few left the potential's cell as it was.", "In our tests the cohesive energies of 22 transition metals missed by 0.4 eV per atom on average, and a compound carries its elements' errors in proportion.", "The states at the Fermi level are averaged over about 0.1 eV.", "A label such as Y1 counts that element's sites, in the structure's order.", "Our list of phases has no other structure of this formula, so none was compared."], "structure": {"cell": {"a": 7.992, "c": 19.869}, "sites": [["Y", "6c", 0, 0, 0.2559], ["Y", "18h", 0.1592, 0.8408, 0.0754], ["Ni", "3a", 0, 0, 0], ["Se", "3b", 0, 0, 0.5], ["Se", "9d", 0.5, 0, 0.5], ["S", "9e", 0.5, 0, 0]], "relaxed_in": "r²SCAN", "before_relaxation": {"source": "a calculated one from the Alexandria database", "space_group": "R-3m", "cell": {"a": 8.004, "c": 19.927}, "sites": [["Y", "6c", 0, 0, 0.2565], ["Y", "18h", 0.1611, 0.8389, 0.0758], ["Ni", "3a", 0, 0, 0], ["Se", "3b", 0, 0, 0.5], ["Se", "9d", 0.5, 0, 0.5], ["S", "9e", 0.5, 0, 0]]}}, "values": {"formation_energy_eV_per_atom": -1.939, "energy_above_hull_meV_per_atom": 4, "cohesive_energy_eV_per_atom": 5.48, "band_gap_eV": 0.0, "states_at_fermi_level_per_eV_per_atom": 0.33, "unenhanced_sommerfeld_coefficient_mJ_per_K2_per_mol_of_atoms": 0.77, "density_g_per_cm3": 5.36, "volume_Å3_per_atom": 22.89, "magnetic_order": "none", "dimensions_of_bonding": 3, "is_polar": false, "nearest_neighbours_Å": {"Y–Ni": 2.66, "Y–S": 2.77, "Y–Se": 2.89}, "neighbours": {"Y1": "3 S at 2.77 Å and 3 Se at 2.91 Å [YS₃Se₃ octahedron]", "Y2": "1 Ni at 2.66 Å, 2 S at 2.80 Å and 3 Se (2 at 2.89 and 1 at 3.02 Å)", "Ni": "6 Y at 2.66 Å [octahedron]", "Se1": "6 Y at 3.02 Å", "Se2": "6 Y (4 at 2.89 and 2 at 2.91 Å)", "S": "6 Y (2 at 2.77 and 4 at 2.80 Å)"}, "shortest_distances_of_other_pairs_Å": {"Y–Y": 3.72}, "lowest_mixture_of_other_formulas": [{"formula": "Y6NiSe3S2", "space_group": "C2/m", "share_of_atoms": 0.562, "formation_energy_eV_per_atom": -1.872, "structure_is_from": "Alexandria"}, {"formula": "Y4SeS3", "space_group": "P6_3/mmc", "share_of_atoms": 0.25, "formation_energy_eV_per_atom": -2.21, "structure_is_from": "Alexandria"}, {"formula": "Y6NiSe5", "space_group": "C2/m", "share_of_atoms": 0.188, "formation_energy_eV_per_atom": -1.799, "structure_is_from": "Alexandria"}], "energy_above_that_mixture_meV_per_atom": 4}, "notes_on_the_results": {"notes": ["Through its 3 Se and 3 S, Y1 shares edges with 12 Y, and corners with 6 Y (Y–S/Se–Y 180°). Through its 3 Se and 2 S, Y2 shares edges with 8 Y, and corners with 9 Y (Y–S/Se–Y 82 to 180°). That count leaves out Ni.", "The formation energy is relative to hcp Y (ferromagnetic in r²SCAN, unlike the real metal; the moments lower that metal by about 40 meV per Y atom), ferromagnetic fcc Ni, trigonal Se and orthorhombic S₈.", "The relaxed crystal is itself among the listed phases, one from Alexandria.", "No lower state came from starting with parallel or opposed spins. The first, coarse run had moments, which died in the relaxation."]}, "run_times": {"relaxation_and_ground_state": ["The learned potential PET-OMat, first guess at the structure, which DFT may not use (16 atoms): 8 s on 4 vCPUs (AMD EPYC).", "r²SCAN single point, 3 runs (16 atoms): from 14 s (108 k-points, light settings) to 25 s (3×3×3 k-mesh, spin-polarised) on 4 vCPUs (AMD EPYC), summing to 53 s.", "r²SCAN single point, 9 runs: from 9 s to 33 s (both of those: 16 atoms, 108 k-points, spin-polarised, light settings) on 16 vCPUs (AMD EPYC), summing to 2.8 min.", "r²SCAN relaxation, 2 runs (16 atoms, 5×5×5 k-mesh, spin-polarised, 6 steps): 26 to 28 s each on 16 vCPUs (AMD EPYC).", "r²SCAN single point with band energies (16 atoms, 5×5×5 k-mesh, bands at 90 k-points): 18 s on 16 vCPUs (AMD EPYC).", "Together these used 68 vCPU-minutes."]}}